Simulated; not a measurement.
{"formula": "CaMg3SiN4", "space_group": "I4_1/a", "property": "point defect", "of": {"defect": "Ca vacancy"}, "method": {"name": "DD-RSH-CAM supercell at one k-point, with the atoms held where r²SCAN left them after a search in PBEsol, and corrected for its size", "program": "VASP 6.6.1, with our DFT code for the band gap and the permittivities, and pydefect 0.10.1 for the correction"}, "notes": ["Charges from +4 to −2 were calculated, in a supercell of 72 atoms whose images lie 10.5 Å apart. There, at one mean-value k-point, away from Γ, VASP relaxed 40 defect structures with PBEsol, and then, with r²SCAN, the best at each charge that the defect held. A relaxation stops, often at its first step in the second functional, once it is predicted to gain under 4 meV more in the first or 8 meV in the second, and that gain is counted. One that runs out of steps may have up to 50 meV left. The size correction (after Kumagai and Oba) uses a static permittivity of 12.6 to 15.0 by axis.", "At a charge of 0 or above, the vacancy's holes can bond the anions around it in many ways. So further starting structures brought those anions together, or moved one towards the empty site. The most promising new structures, if any, were also relaxed in r²SCAN, and count where it finds them clearly lower. A still lower one isn't ruled out.", "The remaining notes are on the crystal's structure and ground state.", "The gap in r²SCAN is typically 20 to 30% too narrow, by our tests."], "caution": "Some of these results are doubtful; see the notes after them.", "structure": {"origin_choice": 2, "cell": {"a": 11.376, "c": 13.413}, "sites": [["Ca", "16f", 0.2255, 0.0148, 0.4037], ["Mg", "16f", 0.0067, 0.3841, 0.3221], ["Mg", "16f", 0.0155, 0.0886, 0.0605], ["Mg", "16f", 0.0294, 0.094, 0.5612], ["Si", "16f", 0.0399, 0.0693, 0.8032], ["N", "16f", 0.0398, 0.3992, 0.9137], ["N", "16f", 0.0539, 0.4289, 0.699], ["N", "16f", 0.0877, 0.4226, 0.1843], ["N", "16f", 0.0992, 0.42, 0.4537]], "relaxed_in": "r²SCAN", "starting_structure": "a measured one from the Crystallography Open Database"}, "values": {"host_band_gap_eV": 4.36, "stable_charges": [0, -1, -2], "further_charges_may_be_stable": true, "transition_levels": [{"charges": "0/-1", "above_valence_band_eV": null, "below_conduction_band_eV": null}, {"charges": "-1/-2", "above_valence_band_eV": 1.41, "below_conduction_band_eV": 2.94}]}, "ground_state": {"method": "r²SCAN", "program": "our DFT code", "energy_above_hull_meV_per_atom": 0, "magnetic_order": "none"}, "notes_on_the_results": {"notes": ["VASP then ran DD-RSH-CAM on two of the defect's structures and on the perfect cell, with the atoms held. Those are the states that were stable in r²SCAN or might become so, and the hybrid hasn't tested any other charge. The valence-band top is the perfect cell's highest level, moved by r²SCAN's step from its k-point to the true top, and the gap of 4.4 eV is DD-RSH-CAM's by our DFT code. DD-RSH-CAM's share of exact exchange falls from 100% at short range to 22% at long range, which is the inverse of the crystal's electronic permittivity, and is half way between at 0.4 Å.", "As the Fermi level rises through the gap, the defect's charge goes from 0 to −1, then −2. (0/−1) isn't settled: at a charge of 0, a further hole may well be held like the one before it, but this method can't show by how much. (−1/−2) lies 1.41 eV above the valence-band top and 2.94 eV below the conduction-band bottom. It isn't known whether the defect can turn positive.", "Counting from the valence-band top, the study from r²SCAN's energies, in HSE06's gap of 3.7 eV, has (0/−1) not settled; (−1/−2) at 1.14 eV. That puts (−1/−2) 2.56 eV below HSE06's conduction-band bottom. That study's energy at a charge of −1 isn't plain r²SCAN's, whose self-interaction tends to spread a carrier. The trapped hole's energy is taken from its orbital, as calculated in the same structure without that carrier.", "At a charge of −2, its 6 nearest N (at first 2.53 to 2.91 Å away) move about 0.15 Å outwards, and its 3 nearest Mg (at first 3.06 to 3.08 Å away) move about 0.2 Å inwards. At a charge of −1, with one unpaired electron and 54% of the atoms' spin on one N, its 6 nearest N (at first 2.53 to 2.91 Å away) move about 0.1 Å outwards, and its 3 nearest Mg (at first 3.06 to 3.08 Å away) move about 0.2 Å inwards.", "At a charge of −1, DD-RSH-CAM leaves a force of 0.9 eV/Å, net of any in the perfect cell, on an atom, so that state might gain up to some tenths of an eV by relaxing. With self-interaction taken out, the study in r²SCAN traps a hole 1.14 eV from the valence-band top, at a charge of −1. Methods can differ by half an eV or more on such a carrier, even on one structure.", "The study in r²SCAN has these doubts, which the hybrid hasn't tested. With the Fermi level at the valence-band top, Mg on Ca's site and a distant vacancy of Mg together cost 2.4 eV less, so there this vacancy may turn into such a pair."], "on_the_method": {"known_error": "This sort of defect wasn't checked systematically, but donors' levels deeper than 0.1 eV were 0.4 eV from measured ones on average, and anion vacancies' 0.2 eV."}}, "run_times": {"this_property": ["Our DFT code, r²SCAN DFPT permittivity and Born charges with their ground state (72 atoms, 16 k-points, further k-points of its own for the field's response): 48 s on 16 vCPUs (AMD EPYC).", "Our DFT code, RPA@r²SCAN dielectric matrix at one q-point with its ground state (72 atoms, 1 k-point, 3,621 empty bands, 100 eV screening cutoff): 4.5 min on 16 vCPUs (AMD EPYC).", "Our DFT code, DD-RSH-CAM single point (72 atoms, 2×2×2 k-mesh): 3.9 min on 32 vCPUs (AMD EPYC).", "Our DFT code, DD-RSH-CAM's screened stand-in single point with band energies (72 atoms, 2×2×2 k-mesh, bands at 1 k-point): 3.5 min on 32 vCPUs (AMD EPYC).", "Our DFT code, r²SCAN single point (72 atoms, 16 k-points): 9 s on 16 vCPUs (AMD EPYC).", "Our DFT code, HSE06 single point with band energies (72 atoms, 2×2×2 k-mesh, bands at 1 k-point): 2.9 min on 32 vCPUs (AMD EPYC).", "Our DFT code, r²SCAN single point with band energies (72 atoms, 3×3×3 k-mesh, bands at 4 k-points): 15 s on 16 vCPUs (AMD EPYC).", "Our DFT code, r²SCAN DFPT Γ-point phonons, permittivity and Born charges with their ground state (72 atoms, 16 k-points, further k-points of its own for the field's response): 6.1 min on 16 vCPUs (AMD EPYC).", "pydefect, finite-size charge corrections, 41 runs: 2 to 3 s each on 4 vCPUs, summing to 88 s.", "Its runs, timed or not, include those on the perfect crystal, and the semilocal search for the defect's structures."]}}